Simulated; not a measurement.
{"formula": "Ag2W2O7", "space_group": "P-1", "property": "vacancy", "of": {"defect": "O vacancy", "site": ["O", "2i", 0.3424, 0.2271, 0.5051], "charge": 0}, "method": {"name": "r²SCAN supercell, relaxed in a fixed cell", "program": "dft", "known_error": "In 25 pure metals the vacancy's energy was 0.3 eV from the measured one on average and up to 1.1 eV off, and O's in twelve oxides 0.8 eV and up to 1.9; no alloy or metallic compound was checked, and of magnetic compounds only two oxides, whose O vacancies were 0.3 and 0.9 eV too high."}, "notes": ["It is in a supercell of 88 atoms that repeats every 10.1 Å.", "In the compound the chemical potential of O is at most its element's, and wherever it is lower, the vacancy costs less by as much.", "Only the neutral defect was calculated, though in a crystal with a gap a charged one may cost less.", "An element's sites are numbered in the order in which the structure lists them.", "The values leave out spin–orbit coupling.", "The remaining notes are on the crystal's structure and ground state.", "r²SCAN puts Cu's and Ag's filled d levels too high, so such a compound's gap is typically 0.8 to 1.5 eV too narrow, and can close."], "caution": "The crystal's structure or ground state is in some doubt; see the notes after the results.", "values": {"formation_energy_with_its_atom_put_in_its_element_eV": 3.99, "the_same_with_no_atom_moved_eV": 5.35, "element_as": "O₂ molecules", "change_of_net_moment_muB": 0.0}, "structure": {"cell": {"a": 6.014, "b": 7.084, "c": 7.605, "alpha": 72.55, "beta": 85.53, "gamma": 76.52}, "sites": [["Ag", "2i", 0.2212, 0.2132, 0.2452], ["Ag", "2i", 0.2237, 0.835, 0.539], ["W", "2i", 0.2321, 0.2465, 0.7239], ["W", "2i", 0.2254, 0.7906, 0.046], ["O", "2i", 0.0733, 0.7865, 0.2954], ["O", "2i", 0.1075, 0.1426, 1.0018], ["O", "2i", 0.1654, 0.5052, 0.6983], ["O", "2i", 0.2771, 0.5361, 0.0686], ["O", "2i", 0.2987, 0.9016, 0.8046], ["O", "2i", 0.3424, 0.2271, 0.5051], ["O", "2i", 0.482, 0.816, 0.1536]], "relaxed_in": "r²SCAN", "starting_structure": "a measured one from the Crystallography Open Database"}, "ground_state": {"method": "r²SCAN", "program": "dft", "energy_above_hull_meV_per_atom": 0, "magnetic_order": "none"}, "notes_on_the_results": {"notes": ["Of the sites that DFT relaxed, the cheapest is O6.", "Relaxing moves the nearest atom, W, by under 0.01 Å. The distances that shorten by 0.4 Å or more, to under 3.6 Å, are 1 Ag–W from 3.72 to 2.83 Å, 1 Ag–Ag from 3.73 to 2.70 Å, 1 Ag–W from 3.72 to 3.06 Å, 1 Ag–O from 3.23 to 2.78 Å, 1 Ag–O from 4.48 to 3.04 Å, 1 Ag–O from 3.79 to 3.16 Å and 2 more, which may include new bonds. Further out, 2 Ag move by 0.7 to 1.0 Å.", "The crystal's gap in r²SCAN is 1.81 eV, and the vacancy leaves 2.0 electrons in it, about 0.5 eV above the valence band.", "A learned potential (PET-OMat) gave DFT its first guesses. It also pushed the atoms around this vacancy to look for other minima, and the lowest that it reached in that way led DFT to the same energy as another starting structure. From the undistorted crystal, DFT reached the same energy. Also relaxed: O3 from its first guess, 0.13 eV higher (its largest move is W's 0.64 Å, its shortest new contact is Ag–W at 2.81 Å and its highest filled level lies about 0.8 eV above the valence band); O1, 0.16 eV higher (its largest move is Ag's 0.99 Å, its shortest new contact is Ag–O at 2.78 Å and its highest filled level lies about 0.6 eV above the valence band); O2, 0.48 eV higher (its largest move is Ag's 0.99 Å, its shortest new contact is Ag–W at 2.86 Å and its highest filled level lies about 0.5 eV above the valence band); O5, 0.66 eV higher; O3 from the undistorted crystal, 0.71 eV higher; O4 from its first guess, 0.84 eV higher; O4 from a pushed guess, 0.96 eV higher; O7 from the undistorted crystal, 1.52 eV higher.", "The remaining notes are on the crystal's structure and ground state.", "The crystal's relaxation moved far from the starting structure."]}, "run_times": {"this_property": ["The learned potential PET-OMat, relaxations of a supercell with a vacancy (87 atoms, 7 defect positions): 11 min on 16 vCPUs (AMD EPYC).", "r²SCAN relaxation in a fixed cell, 18 runs (8 k-points): from 46 s (88 atoms, 6 steps) to 2.1 min (87 atoms, 17 steps) on 16 vCPUs (AMD EPYC), summing to 26 min.", "r²SCAN relaxation in a fixed cell, 2 runs (87 atoms, 8 k-points): 6 s (7 steps) and 9 s (17 steps) on one H100 GPU.", "r²SCAN single point, 40 runs (87 atoms): from 26 s (8 k-points) to 83 s (8 k-points, spin-polarised) on 16 vCPUs, summing to 38 min.", "r²SCAN single point, 8 runs: from 10 s (22 atoms, 32 k-points) to 12 min (87 atoms, 8 k-points, spin-polarised) on 4 vCPUs, summing to 24 min.", "r²SCAN single point (87 atoms, 8 k-points, spin-polarised): 5 s on one H100 GPU.", "Together these used 22 vCPU-hours and 19 s of an H100.", "Its runs, timed or not, include those on the perfect crystal, but not any shared ones behind its element's energy."]}}